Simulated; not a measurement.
{"formula": "Na2Ta4O11", "space_group": "R-3c", "property": "an insulator's gap by GW with its levels iterated, and r²SCAN's screening held", "method": {"name": "evGW₀, starting from the crystal as relaxed in r²SCAN", "program": "VASP 6.6.1; our DFT code", "as_run": ["evGW₀, by VASP on top of our DFT code's G₀W₀, on the structure that r²SCAN relaxed in our DFT code, without spin–orbit coupling or phonons. The levels in G are iterated, while the orbitals and the screening stay r²SCAN's."], "by_quantity": ["band gap, least direct gap: evGW₀"], "in_general": "The quasiparticle levels are put back into the Green's function until they reproduce themselves, while the orbitals and the screening stay r²SCAN's. That suits s and p semiconductors, and fails where r²SCAN's bands are poor. Spin–orbit coupling and phonons are left out. On nine simple solids it missed measured gaps, with phonons' effect removed, by 0.1 eV on average and 0.4 at worst. Our DFT code calculates the first step and VASP the further cycles. Our own scripts extrapolate the first step in plane waves and k-points, add the cycles' change, and interpolate onto denser bands."}, "notes": ["evGW₀, by VASP on top of our DFT code's G₀W₀, on the structure that r²SCAN relaxed in our DFT code, without spin–orbit coupling or phonons. The levels in G are iterated, while the orbitals and the screening stay r²SCAN's."], "structure": {"cell": {"a": 6.212, "c": 36.685}, "sites": [["Na", "12c", 0, 0, 0.1655], ["Ta", "6b", 0, 0, 0], ["Ta", "18e", 0.3633, 0, 0.25], ["O", "12c", 0, 0, 0.0939], ["O", "18e", 0.752, 0, 0.25], ["O", "36f", 0.0319, 0.2775, 0.5307]], "relaxed_in": "r²SCAN", "starting_structure": "a measured one from the Crystallography Open Database"}, "values": {"band_gap_by_evGW₀_in_eV": 5.62, "least_direct_gap_by_evGW₀_in_eV": 5.74}, "notes_on_the_results": {"notes": ["Band gap by evGW₀: 5.62 eV, indirect, from Γ to the zone-boundary point k = (0, 0.5, 1). The least direct gap is 5.74 eV, at the zone-boundary point k = (0, 0.5, 1). Here k is in the reciprocal axes of the conventional cell.", "Between the two edge states r²SCAN gives a gap of 4.01 eV, one step of GW from it gives 5.39 and evGW₀ gives 5.62.", "One step keeps only the share Z of the correction, 0.77 at the top and 0.80 at the bottom, and iterating the levels restores part of the rest.", "Convergence: the first step is our DFT code's, extrapolated in its k-mesh and basis, with a remainder that is fitted to higher cutoffs in small cells. What the cycles add to it is VASP's, on 4 k-points with the screening cut off at 100 eV. The numerical error is about ±0.10 eV, its largest part from the first step's extrapolations.", "Spin–orbit coupling narrows r²SCAN's gap by 0.13 eV, which isn't included."], "on_the_method": {"caveats": ["The numerical error is about ±0.10 eV, its largest part from the first step's extrapolations."], "uncertainty_of_the_calculation": {"band gap": "0.1 eV"}}}, "run_times": {"this_calculation": ["Our DFT code, G₀W₀@r²SCAN quasiparticle energies with their ground state (34 atoms, 4 k-points, 1,064 bands, 100 eV screening cutoff): 35 s on 4 vCPUs (Intel Xeon).", "Our DFT code, G₀W₀@r²SCAN quasiparticle energies with their ground state, 3 runs (34 atoms): from 16 s (4 k-points, 1,190 bands, 105 eV screening cutoff) to 52 s (4 k-points, 2,159 bands, 165 eV screening cutoff) on 16 vCPUs (AMD EPYC), summing to 1.7 min.", "Our DFT code, G₀W₀@r²SCAN quasiparticle energies with their ground state (34 atoms, 4 k-points, 4,083 bands, 260 eV screening cutoff): 3.5 min on 60 vCPUs (AMD EPYC).", "Our DFT code, r²SCAN single point with band energies (34 atoms, 32 k-points, bands at 2 k-points): 18 s on 4 vCPUs (Intel Xeon).", "Our DFT code, r²SCAN+SOC single point with band energies (34 atoms, 32 k-points, with a search for the band edges over many further k-points): 27 s on 16 vCPUs (Intel Xeon)."]}}